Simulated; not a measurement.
{"formula": "Sr3Zn2Si3", "space_group": "Cmcm", "property": "electric field gradients and quadrupole couplings", "method": {"name": "r²SCAN", "program": "dft", "known_error": "In our tests on 74 crystals, 83 quadrupole couplings of various elements lay typically 10% from the measured ones, and within 25% four times in five, though small ones can be far off."}, "notes": ["The gradients are for atoms at rest. Vzz is the tensor's principal value of largest size. A coupling is the size of eQVzz/h, for the isotope's tabulated quadrupole moment Q (Stone, IAEA, INDC(NDS)-0833, 2021). A site's number counts its element's sites in the structure's order."], "caution": "Some of these results are doubtful; see the notes after them.", "structure": {"cell": {"a": 4.329, "b": 11.585, "c": 15.861}, "sites": [["Sr", "4c", 0, 0.0449, 0.25], ["Sr", "8f", 0, 0.3451, 0.0972], ["Zn", "8f", 0, 0.3681, 0.617], ["Si", "4c", 0, 0.7552, 0.25], ["Si", "8f", 0, 0.0702, 0.0543]], "relaxed_in": "r²SCAN", "starting_structure": "a calculated one from the Alexandria database"}, "values": {"sites": {"Sr1": {"Vzz_1e21_V_per_m2": -5.11, "asymmetry": 0.69, "isotope": "87Sr", "quadrupole_coupling_size_MHz": 37.7, "highest_NQR_line_MHz": 6.03}, "Sr2": {"Vzz_1e21_V_per_m2": -1.67, "asymmetry": 0.54, "isotope": "87Sr", "quadrupole_coupling_size_MHz": 12.3, "highest_NQR_line_MHz": 2.0}, "Zn": {"Vzz_1e21_V_per_m2": 7.96, "asymmetry": 0.11, "Vzz_axis": "at 90° to its shortest bond (to Si)", "isotope": "67Zn", "quadrupole_coupling_size_MHz": 23.5, "highest_NQR_line_MHz": 7.03}, "Si1": {"Vzz_1e21_V_per_m2": 1.19, "asymmetry": 0.62}, "Si2": {"Vzz_1e21_V_per_m2": -1.34, "asymmetry": 0.21}}}, "ground_state": {"method": "r²SCAN", "program": "dft", "energy_above_hull_meV_per_atom": 81, "magnetic_order": "none"}, "notes_on_the_results": {"notes": ["Among the atoms of Zn, Vzz lies along 2 different directions.", "At Sr1, Sr2, Si1 and Si2, a coarser mesh of k-points may change the gradient by up to a quarter, or by 0.04 × 10²¹ V/m² where it is small."]}, "run_times": {"this_property": ["r²SCAN single point with electric field gradients, 2 runs (16 atoms): 13 s (288 k-points) and 14 s (480 k-points) on 16 vCPUs (AMD EPYC)."]}}